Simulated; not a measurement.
{"formula": "ZrSe2", "space_group": "P-3m1", "property": "relaxed structure and ground state", "method": {"name": "r²SCAN-L", "program": "VASP 6.6.1", "in_general": "The crystal is relaxed with density functional theory in VASP, a plane-wave PAW code, using r²SCAN-L, a meta-GGA functional that takes the density's Laplacian in place of the orbitals' kinetic energy, with spin. DFT starts from a learned potential's guess (PET-MAD or PET-OMat) where that lies near the starting structure, and from the starting structure too where the guess goes far. A few collinear magnetic orders are tried wherever a moment survives, and the relaxation keeps the starting symmetry unless such an order lowers it. All this is at 0 K, for perfectly ordered crystals, without zero-point energy, spin–orbit coupling, a Hubbard U or long-range dispersion forces. VASP gives the energies, forces and stresses, and our own optimiser moves the atoms and the cell, with the stress corrected for the finite cutoff. With moments it converges badly in VASP at these settings. In our tests on 16 small magnets a tenth of its runs failed, and only four crystals had a result after four or more hours on 16 CPUs. Four elements that it doesn't take here converged in it to energies that seem too low by over 0.1 eV per atom, and a compound could do the same.", "caveats": ["In our tests this functional took one or more elements, which it isn't run on, to energies that seem too low by over 0.1 eV per atom. A compound could do the same."]}, "structure": {"cell": {"a": 3.802, "c": 6.4}, "sites": [["Zr", "1a", 0, 0, 0], ["Se", "2d", "1/3", "2/3", 0.245]], "relaxed_in": "r²SCAN-L", "starting_structure": "a calculated one from the Materials Project", "before_relaxation": {"space_group": "P-3m1", "cell": {"a": 3.811, "c": 6.4}, "sites": [["Zr", "1a", 0, 0, 0], ["Se", "2d", "1/3", "2/3", 0.2441]]}}, "values": {"volume_Å3_per_atom": 26.7, "density_g_per_cm3": 5.17, "formation_energy_eV_per_atom": -1.511, "band_gap_eV": 0.68, "least_direct_gap_eV": 1.33, "magnetic_order": "none"}, "notes_on_the_results": {"notes": ["Relaxed ZrSe₂: space group P-3m1, 3 atoms in the primitive cell, 26.70 Å³ per atom, 5.17 g/cm³", "Neighbours: Zr has 6 Se at 2.70 Å [ZrSe₆ octahedron]. Se has 3 Zr at 2.70 Å. The shortest Zr–Zr distance is 3.80 Å.", "The strongest bonds, judged by their lengths, form layers, and the shortest contact between those is Se–Se at 3.93 Å.", "Formation energy: −1.511 eV per atom, from hcp Zr (space group P6_3/mmc) and trigonal Se (space group P3_121).", "Magnetism: no moments survive from a start with parallel spins.", "Band gap (r²SCAN-L): 0.68 eV, indirect, from Γ to L. The least direct gap is 1.33 eV, at Γ."]}, "run_times": {"this_calculation": ["VASP, r²SCAN-L single point, 2 runs (3 atoms): 91 s (75 k-points, spin-polarised, light settings) and 1.8 min (288 k-points) on 4 vCPUs (AMD EPYC).", "The learned potential PET-OMat, finite-difference Hessian to precondition DFT's relaxation, 2 runs (3 atoms): 9 to 11 s each on 4 vCPUs (AMD EPYC).", "VASP, r²SCAN-L relaxation, 2 runs (3 atoms, 3 steps): 1.9 min (144 k-points) and 3.6 min (288 k-points) on 4 vCPUs (AMD EPYC).", "VASP, r²SCAN-L single point with band energies (3 atoms, 288 k-points, bands at 235 k-points): 2.6 min on 4 vCPUs (AMD EPYC).", "Together these used 47 vCPU-minutes."]}}